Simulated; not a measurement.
{"formula": "Ti2Si2O7", "space_group": "C2/m", "property": "magnetic ordering temperature, exchange couplings and magnons", "method": {"name": "r²SCAN+U (U = 1.4 eV on Ti) fit to collinear orders' energies, with a classical Monte Carlo", "program": "The DFT code and UppASD 6.0.2", "known_error": "On oxides and fluorides with a U it was mostly too low, and came within a quarter of the measured ordering temperature for 7 of 9 in our first test but only 1 of 11 in a second, where it gave 0.1 to 2 times the measured one, and it was far too high for a ferromagnetic iodide."}, "notes": ["The couplings are from the energies of collinear orders, with the relaxed crystal held. 20 runs were made, in cells of up to 22 atoms. The k-meshes have 36 to 80 points.", "The magnons are from linear spin-wave theory without anisotropy.", "The Curie–Weiss temperature is much rougher than an ordering temperature, and can have the wrong sign where couplings compete.", "A coupling's neighbours are the number of such pairs that an atom of its first site has, on average.", "With the same couplings, quantum spins S would have mean-field and Curie–Weiss temperatures (S + 1)/S times as large as these classical ones.", "With a U the couplings and magnons may still be too strong. Classical spins order too low, which can hide that in the temperature.", "The remaining notes are on the crystal's structure and ground state.", "r²SCAN+U can choose the wrong magnetic order, or give one to a crystal that really has none.", "A U can give moments to a compound with one d electron that really has none, as it does the metal SrVO₃, and VO₂, whose ions really pair."], "structure": {"cell": {"a": 6.401, "b": 8.435, "c": 4.606, "beta": 101.97}, "sites": [["Ti", "4g", 0, 0.3106, 0], ["Si", "4i", 0.2282, 0, 0.4067], ["O", "2c", 0, 0, 0.5], ["O", "4i", 0.3957, 0, 0.7249], ["O", "8j", 0.2397, 0.1589, 0.2075]], "relaxed_in": "r²SCAN+U (U = 1.4 eV on Ti)", "starting_structure": "a calculated one from the Open Quantum Materials Database"}, "values": {"neel_temperature_K": 21, "mean_field_temperature_K": 43, "curie_weiss_temperature_K": -43, "model_keeps_the_order": true, "magnon_bandwidth_meV": 23, "fastest_magnon_speed_km_per_s": 8.5, "slowest_magnon_speed_km_per_s": 1.9, "mean_spins_with_what_they_induce_μB": {"Ti": 1.0}, "chief_couplings": [{"pair": "Ti–Ti", "distance_Å": 3.19, "neighbours": 1, "spins": "opposed", "J_meV": -3.74}, {"pair": "Ti–Ti", "distance_Å": 3.36, "neighbours": 2, "spins": "opposed", "J_meV": -3.61}, {"pair": "Ti–Ti", "distance_Å": 4.61, "neighbours": 2, "spins": "parallel", "J_meV": -0.07}, {"pair": "Ti–Ti", "distance_Å": 5.14, "neighbours": 2, "spins": "opposed", "J_meV": -0.06}, {"pair": "Ti–Ti", "distance_Å": 5.24, "neighbours": 1, "spins": "opposed", "J_meV": -0.03}, {"pair": "Ti–Ti", "distance_Å": 5.29, "neighbours": 4, "spins": "parallel", "J_meV": 0.03}, {"pair": "Ti–Ti", "distance_Å": 5.61, "neighbours": 2, "spins": "opposed", "J_meV": -0.01}, {"pair": "Ti–Ti", "distance_Å": 6.4, "neighbours": 2, "spins": "parallel", "J_meV": -0.07}, {"pair": "Ti–Ti", "distance_Å": 6.57, "neighbours": 4, "spins": "parallel", "J_meV": 0.05}]}, "ground_state": {"method": "r²SCAN+U", "program": "dft", "energy_above_hull_meV_per_atom": 3, "magnetic_order": "antiferromagnetic"}, "notes_on_the_results": {"notes": ["They are fitted to E = −Σ J e·e over pairs of unit vectors, so a positive J favours parallel spins. There are 11 couplings, out to 7.1 Å, which take in those of longer bonds. Of the couplings, 2 are too small to tell from none, and taken as none. The fit has no separate term for one bond within that reach. The fit misses the energies by 0.01 meV per spin, where those energies span 11 meV per spin.", "All of one atom's couplings add up to: Ti +11.1 meV. In such a sum each counts as positive where it favours this order. In the model, parallel spins lie 11 meV per spin above this order, with the structure held.", "In the model this order is stable against every small turn, so no spiral, canting or other order lies lower."]}, "run_times": {"this_property": ["r²SCAN+U single point, 13 runs (spin-polarised): from 14 s to 37 s (both of those: 22 atoms, 36 k-points) on 4 vCPUs (AMD EPYC), summing to 4.4 min.", "r²SCAN+U single point, 7 runs (22 atoms, spin-polarised): from 7 s (40 k-points) to 18 s (48 k-points) on 16 vCPUs (AMD EPYC), summing to 75 s.", "UppASD, classical Heisenberg Monte Carlo temperature scan with the model's ground state and spin waves (2 spins and 20 couplings per cell, supercells of some thousands of spins): 16 s on 16 vCPUs (Intel Xeon).", "Together these used 42 vCPU-minutes."]}}